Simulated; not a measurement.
{"formula": "RbAuI3", "space_group": "C2/m", "property": "relaxed structure and ground state", "method": {"name": "LDA", "program": "dft", "in_general": "The crystal is relaxed with density functional theory in a plane-wave PAW code, using LDA, the local density approximation, with spin. DFT starts from a learned potential's guess (PET-MAD or PET-OMat) where that lies near the starting structure, and from the starting structure too where the guess goes far. A few collinear magnetic orders are tried wherever a moment survives, and the relaxation keeps the starting symmetry unless such an order lowers it. All this is at 0 K, for perfectly ordered crystals, without zero-point energy, spin–orbit coupling, a Hubbard U or long-range dispersion forces.", "caveats": ["Spin–orbit coupling, which is left out, may narrow or close this gap. In our tests on 207 iodides, pooled over methods from PBE and r²SCAN to hybrids and G₀W₀, it took 0.2 eV off the gap in the median, and up to 0.5.", "Its PAW files were made for PBE, and in tests two programs' LDA formation energies typically differed by 0.01 eV per atom, and by 0.02 in oxides."]}, "structure": {"cell": {"a": 12.954, "b": 7.742, "c": 8.28, "beta": 118.49}, "sites": [["Rb", "4i", 0.2226, 0, 0.7162], ["Au", "2a", 0, 0, 0], ["Au", "2d", 0, 0.5, 0.5], ["I", "4i", 0.2277, 0, 0.1532], ["I", "8j", 0.0351, 0.2589, 0.3024]], "relaxed_in": "LDA", "starting_structure": "a measured one from the Crystallography Open Database", "before_relaxation": {"space_group": "C2/m", "cell": {"a": 13.594, "b": 7.932, "c": 8.725, "beta": 119.74}, "sites": [["Rb", "4i", 0.2328, 0, 0.7357], ["Au", "2a", 0, 0, 0], ["Au", "2d", 0, 0.5, 0.5], ["I", "4i", 0.2172, 0, 0.1493], ["I", "8j", 0.0357, 0.2656, 0.3177]]}}, "values": {"volume_Å3_per_atom": 36.49, "density_g_per_cm3": 6.04, "formation_energy_eV_per_atom": -0.652, "band_gap_eV": 0.3, "least_direct_gap_eV": 0.35, "magnetic_order": "none"}, "measured": ["Measured at 295 K: a = 13.594 Å, b = 7.932 Å, c = 8.725 Å and β = 119.74° (Matsushita et al., Acta Crystallographica E, 2005; COD 2206809). The relaxed volume is 10.7% smaller. In the measured cell, the relaxed fractional coordinates put every atom within 0.16 Å of its measured place."], "notes_on_the_results": {"notes": ["Relaxed RbAuI₃: space group C2/m, 10 atoms in the primitive cell, 36.49 Å³ per atom, 6.04 g/cm³", "Neighbours: Rb has 9 I at 3.59 to 3.99 Å [1 more I at 4.69 Å]. Au1 has 6 I (2 at 2.60 and 4 at 3.07 Å, the nearest two 180° apart). Au2 has 6 I (4 at 2.66 and 2 at 3.32 Å) [AuI₄ square]. I1 has 2 Au at 2.60 and 3.32 Å and 3 Rb (1 at 3.59 and 2 at 3.99 Å). I2 has 2 Au at 2.66 and 3.07 Å (163° apart) and 3 Rb (1 at 3.70, 1 at 3.72 and 1 at 3.83 Å).", "Formation energy: −0.652 eV per atom, from bcc Rb (space group Im-3m), fcc Au (space group Fm-3m) and solid I₂ (space group Cmce).", "Magnetism: no moments survive from a start with parallel spins.", "Band gap (LDA): 0.30 eV, indirect, from a point near k = (0.57, 0, −0.44) to a point near k = (0, 0.51, 0). The least direct gap is 0.35 eV, at a point near k = (0.02, 0.48, 0). Spin–orbit coupling, which is left out, may narrow or close this gap. In our tests on 207 iodides, pooled over methods from PBE and r²SCAN to hybrids and G₀W₀, it took 0.2 eV off the gap in the median, and up to 0.5. Here k is in the reciprocal axes of the conventional cell."]}, "run_times": {"this_calculation": ["LDA single point, 2 runs (10 atoms): 17 s (24 k-points, spin-polarised) and 28 s (128 k-points) on 4 vCPUs (Intel Xeon).", "LDA relaxation (10 atoms, 48 k-points, 8 steps): 43 s on 4 vCPUs (Intel Xeon).", "LDA relaxation (10 atoms, 5×5×5 k-mesh, 5 steps): 16 s on 16 vCPUs (Intel Xeon).", "LDA single point with band energies (10 atoms, 60 k-points, bands at 118 k-points): 9 s on 16 vCPUs (AMD EPYC).", "LDA single point with band energies, 4 runs (10 atoms, 60 k-points): from 17 s (bands at 23 k-points) to 24 s (bands at 64 k-points) on 4 vCPUs (Intel Xeon), summing to 81 s.", "Together these used 18 vCPU-minutes."]}}